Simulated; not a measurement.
{"title": "HF turning OH into H₂O, with NH₃ as the proton's relay, on GaAs(110), with one OH on each top Ga and one H on each top As", "sort": "an anion's removal by an acid", "process": "chemical etching, by neutral molecules or atoms in a vacuum, with no ions, light or solvent", "equation": "*Ga + *OH + HF(g) + NH₃(g) → *Ga–F + H₂O(g) + NH₃(g)", "notation": "A star marks an atom that is bound to the rest of the solid, a dot a dangling bond, and (g) one molecule or atom in the gas.", "surface": "GaAs(110), with one OH on each top Ga and one H on each top As.", "molecules": ["HF, hydrogen fluoride", "NH₃, ammonia"], "series": [{"series": "A molecule parts over two of the surface's atoms (the etchant: HF; the surface: GaAs(110), with one OH on each top Ga and one H on each top As; the atoms to which its halves are drawn: Ga and OH)", "what_changes": "the proton's relay", "here": "NH₃"}, {"series": "A molecule parts over two of the surface's atoms (the etchant: HF; the proton's relay: NH₃; the atoms to which its halves are drawn: a cation and OH)", "what_changes": "the surface and its site", "here": "GaAs(110), with one OH on each top Ga and one H on each top As; Ga and OH"}], "method": {"slab": "The slab was cut from the bulk crystal, with 5 atomic layers and the same ending on its back. That and the lowest 2 atomic layers are held. The best arrangements from annealing with the learned potential PET-MAD-S were at most 0.01 eV lower in DFT. For this record DFT relaxed all but the 42 held atoms of the slab's 96 (Ga₃₀As₃₀H₂₄O₁₂), in a periodic cell of 11.98 by 11.30 Å at 90° (1.35 nm²) that is 27.5 Å high.", "dft": "Plane-wave PAW DFT, with a cutoff of 570 eV (around which the plane waves fade out), a 2×2 mesh of k-points shifted from Γ by 0.5 and 0.5 of a step, Gaussian smearing of 0.01 eV and a dipole correction. Each gas is one molecule in a box, at the same cutoff. Structures were converged on r²SCAN+rVV10's own forces, to 0.03 eV/Å unless a doubt says otherwise, by our optimiser, in which a learned potential only chooses the next point. Each energy is then a single point with a search for lower electronic states, magnetic ones included. The values in HSE06-D3(BJ), rev-vdW-DF2, RPBE and ωB97M-V are such single points on r²SCAN+rVV10's structures, and not those methods' own minima or saddles. RPBE has no dispersion term, so can put a state that dispersion binds, as it does a large adsorbed molecule, far too high.", "search": "Paths were searched with the potential PET-MAD (PET-MAD-S 1.6, learned from r²SCAN without spin), with D3(BJ) added. From 1 choice of reacting atoms it relaxed 179 poses with the bonds half made, tried to climb from 28 of them to saddles, and drove the bonds from 16 other starts, and found 25 paths, repeats included. 4 of the lowest paths were then tried in DFT. The record gives one that runs downhill from the gas if there is one, and otherwise the lowest, preferring those without side reactions. Each saddle has a negative curvature in DFT, and was followed down on both sides. A lower path, or another reaction altogether, may exist. Any barrier between the gas and the path's start wasn't searched for in DFT. Beside those counts, a second search from 40 new starts, with another learned potential, offered DFT two further paths. The lowest product was also sought by a second search, from new starts. DFT also relaxed an adsorbed form that an earlier search had met on this surface, for this step or another. That gave the adsorbed complex, in which one gas lies 5.3 Å from the nearest of the surface's reacting atoms.", "zero_point_terms": "They are harmonic, from the vibrations of 14 atoms at and around the reacting bonds, with all the others held.", "warnings": "The optimiser's points go through the program's interface for dynamics, which can warn of a trajectory's energy whenever the search jumps to an unrelated structure. A real change of electronic state at a given structure shows against its single point, and is then listed as a doubt."}, "known_errors": ["This sort of step hasn't been checked against measurements. Where 17 saddles from the same search were set against experiments, mostly for small molecules on silicon and metals, r²SCAN+rVV10's energy from the gas was off by 0.38 eV on average (70% of their mean size), and too low in 16.", "In a random 44 steps with a whole barrier, a harder search from another seed moved that by a mean 0.04 eV (3%), and lowered no highest saddle by over 0.05 eV, but in two it found only a barrier 0.3 or 0.5 eV (5 or 48%) higher. Of eight with a partial or stray path, it lowered one by 1.05 eV (75% of those barriers' mean). Of 11 with no barrier, it gave a saddle in one. ", "Energies are electronic ones, extrapolated to no smearing, with no zero-point, thermal or entropy terms and no spin–orbit coupling. They hold for this slab and coverage, and the slab's size wasn't varied for this case."], "doubts": ["Some of these results are doubtful; see the notes after them."], "reacting_bonds": {"mechanism_searched": "The molecule's F goes to Ga. Its H goes to OH, which leaves as H₂O. The proton goes by way of NH₃, which takes it and gives up one of its own.", "site_and_mechanism": "over two bonded atoms", "bonds_to_form": ["Ga49–F97", "N99–H98", "O61–H100"], "bonds_to_break": ["F97–H98", "N99–H100"], "bonds_free_to_break_or_stay": ["O61–Ga49"]}, "outcome": "One saddle was found on the path. The step's largest rise is from the path's end to the products apart.", "values": [{"quantity": "barrier", "definition": "The energy of the saddle less that of the adsorbed complex. The path itself starts 0.13 eV above the latter, and no barrier between those two was calculated.", "eV": {"r²SCAN+rVV10": 0.3, "HSE06-D3(BJ)": 0.44, "rev-vdW-DF2": 0.35, "RPBE": 0.58, "ωB97M-V": 0.4}, "agreement": "The slab's 4 methods with dispersion span 0.14 eV, or 47% of r²SCAN+rVV10's value.", "zero_point_term_to_add_eV": {"r²SCAN+rVV10": 0.01}}, {"quantity": "saddle's energy from the gas", "definition": "The energy of the saddle less that of the reactants apart. It's negative where the saddle lies below the gas's level.", "eV": {"r²SCAN+rVV10": -1.22, "HSE06-D3(BJ)": -1.03, "rev-vdW-DF2": -1.1, "RPBE": -0.23, "ωB97M-V": -0.97}, "agreement": "The slab's 4 methods with dispersion agree on the sign, and span 0.25 eV, or 20% of r²SCAN+rVV10's value. RPBE, without dispersion, has the same sign as r²SCAN+rVV10.", "zero_point_term_to_add_eV": {"r²SCAN+rVV10": 0.18}}, {"quantity": "reverse barrier", "definition": "The energy of the saddle less that of the path's end.", "eV": {"r²SCAN+rVV10": 0.48, "HSE06-D3(BJ)": 0.47, "rev-vdW-DF2": 0.37, "RPBE": 0.37, "ωB97M-V": 0.55}, "agreement": "The slab's 4 methods with dispersion span 0.18 eV, or 38% of r²SCAN+rVV10's value.", "zero_point_term_to_add_eV": {"r²SCAN+rVV10": -0.03}}, {"quantity": "largest rise", "definition": "Each method's own largest rise from one state to a later one, between the reactants and the products, among the states that it calculated. In r²SCAN+rVV10 it's from the path's end to the products apart.", "eV": {"r²SCAN+rVV10": 1.3, "HSE06-D3(BJ)": 1.15, "rev-vdW-DF2": 1.09, "RPBE": 0.58, "ωB97M-V": 1.14}, "agreement": "The slab's 4 methods with dispersion span 0.21 eV, or 16% of r²SCAN+rVV10's value.", "zero_point_term_to_add_eV": {"r²SCAN+rVV10": -0.19}}, {"quantity": "adsorption energy", "definition": "The energy of the adsorbed complex less that of the reactants apart. It's negative where the gas binds, before it reacts. Only places near the reacting sites were searched.", "eV": {"r²SCAN+rVV10": -1.52, "HSE06-D3(BJ)": -1.47, "rev-vdW-DF2": -1.45, "RPBE": -0.81, "ωB97M-V": -1.36}, "agreement": "The slab's 4 methods with dispersion agree on the sign, and span 0.16 eV, or 11% of r²SCAN+rVV10's value. RPBE, without dispersion, has the same sign as r²SCAN+rVV10.", "zero_point_term_to_add_eV": {"r²SCAN+rVV10": 0.17}}, {"quantity": "reaction energy", "definition": "The energy of the products apart less that of the reactants apart. It's negative where the step releases energy. The surface after was relaxed from this path's end, and may not be in its lowest form.", "eV": {"r²SCAN+rVV10": -0.4, "HSE06-D3(BJ)": -0.35, "rev-vdW-DF2": -0.38, "RPBE": -0.45, "ωB97M-V": -0.38}, "agreement": "The slab's 4 methods with dispersion agree on the sign, and span 0.05 eV, or 13% of r²SCAN+rVV10's value. RPBE, without dispersion, has the same sign as r²SCAN+rVV10.", "zero_point_term_to_add_eV": {"r²SCAN+rVV10": 0.02}}, {"quantity": "reaction energy before anything leaves", "definition": "The energy of the path's end less that of the reactants apart.", "eV": {"r²SCAN+rVV10": -1.7, "HSE06-D3(BJ)": -1.49, "rev-vdW-DF2": -1.47, "RPBE": -0.6, "ωB97M-V": -1.51}, "agreement": "The slab's 4 methods with dispersion agree on the sign, and span 0.23 eV, or 14% of r²SCAN+rVV10's value. RPBE, without dispersion, has the same sign as r²SCAN+rVV10.", "zero_point_term_to_add_eV": {"r²SCAN+rVV10": 0.21}}, {"quantity": "desorption energy of what leaves", "definition": "The energy of the products apart less that of the path's end. It includes the surface's relaxation afterwards, and no barrier to it was searched for.", "eV": {"r²SCAN+rVV10": 1.3, "HSE06-D3(BJ)": 1.15, "rev-vdW-DF2": 1.09, "RPBE": 0.15, "ωB97M-V": 1.14}, "agreement": "The slab's 4 methods with dispersion agree on the sign, and span 0.21 eV, or 16% of r²SCAN+rVV10's value. RPBE, without dispersion, has the same sign as r²SCAN+rVV10.", "zero_point_term_to_add_eV": {"r²SCAN+rVV10": -0.19}}], "rate_constants": {"about": "log₁₀ of rates in s⁻¹ over one saddle at one site, by harmonic transition-state theory. Each takes its method's energies, and r²SCAN+rVV10's quantum vibrations of the atoms that the zero-point terms cover, with those under 50 cm⁻¹ raised to that. The spread is that of the methods with dispersion. It isn't the whole error, since tunnelling, other paths, anharmonic motion and the other atoms' entropy are left out. None is given where a barrier is too low for the theory, or from a molecule that the method binds by under 3kT. They haven't been checked against measurements, and aren't rates of growth or etching.", "tables": [{"of": "From the adsorbed complex over the saddle. The molecule can desorb instead, so this doesn't rank gases by how readily they react. The products lie above this saddle, so the whole step can be far slower.", "rates": [{"celsius": 25, "log10_per_second": {"r²SCAN+rVV10": 6.3, "HSE06-D3(BJ)": 4.0, "rev-vdW-DF2": 5.5, "RPBE": 1.5, "ωB97M-V": 4.7}, "spread_in_decades": 2.3}, {"celsius": 250, "log10_per_second": {"r²SCAN+rVV10": 8.5, "HSE06-D3(BJ)": 7.1, "rev-vdW-DF2": 8.0, "RPBE": 5.7, "ωB97M-V": 7.5}, "spread_in_decades": 1.4}, {"celsius": 600, "log10_per_second": {"r²SCAN+rVV10": 9.6, "HSE06-D3(BJ)": 8.8, "rev-vdW-DF2": 9.3, "RPBE": 7.9, "ωB97M-V": 9.0}, "spread_in_decades": 0.8}]}, {"of": "Backwards from the path's end over the saddle. The molecule can desorb instead, so this doesn't rank gases by how readily they react.", "rates": [{"celsius": 25, "log10_per_second": {"r²SCAN+rVV10": 4.5, "HSE06-D3(BJ)": 4.8, "rev-vdW-DF2": 6.3, "RPBE": null, "ωB97M-V": 3.4}, "spread_in_decades": 2.9}, {"celsius": 250, "log10_per_second": {"r²SCAN+rVV10": 7.8, "HSE06-D3(BJ)": 8.0, "rev-vdW-DF2": 8.8, "RPBE": null, "ωB97M-V": 7.2}, "spread_in_decades": 1.6}, {"celsius": 600, "log10_per_second": {"r²SCAN+rVV10": 9.5, "HSE06-D3(BJ)": 9.6, "rev-vdW-DF2": 10.2, "RPBE": null, "ωB97M-V": 9.2}, "spread_in_decades": 1.0}]}]}, "notes": ["A separate search over sites and conformers found no product of this equation alone that lies more than 0.05 eV below this path's."], "states": {"about": "All of these are r²SCAN+rVV10's, unless a key names another method. An atom's number is its place in the cell, and a bonded neighbour is any atom within about 1.3 times the sum of the covalent radii, which at a saddle can be a mere contact. Energies count from the surface before the step, with any arriving gas far away. An imaginary wavenumber is from DFT's curvature along a direction that the optimiser's model gave, so its size is a lower limit. Stiff vibrations are the harmonic ones above 1300 cm⁻¹, of the atoms around the reacting bonds alone. A slab's gap and edges are those of the whole thin slab at its k-points, surface states and underside included, so they aren't the material's own. Those points omit Γ, so they can overstate even the slab's gap, and serve only to compare states. Where a molecule has no bound empty level, its LUMO is a state of its box. The dipole is the whole cell's, and is positive where its positive end is on top.", "in_order": [{"state": "the surface before the step", "is": "a minimum", "lengths_Å": {"O61–Ga49": 1.81}, "stiff_vibrations_per_cm": [2224, 2226, 3815], "bonded_neighbours_Å": {"Ga49": "O61 1.81, As59 2.44, As55 2.44, As43 2.45", "O61": "H62 0.96, Ga49 1.81"}, "bader_charges_e": {"Ga49": 1.15, "O61": -1.23}, "gap_eV": {"r²SCAN+rVV10": 2.64, "HSE06-D3(BJ)": 3.11}, "band_edges_from_the_vacuum_eV": {"r²SCAN+rVV10": {"highest_filled": -5.56, "lowest_empty": -2.92}, "HSE06-D3(BJ)": {"highest_filled": -5.82, "lowest_empty": -2.71}}, "dipole_e_Å": 0.0}, {"state": "the first arriving gas", "is": "a molecule of HF", "lengths_Å": {"F97–H98": 0.92}, "stiff_vibrations_per_cm": [4095], "bonded_neighbours_Å": {"F97": "H98 0.92", "H98": "F97 0.92"}, "bader_charges_e": {"F97": -0.72, "H98": 0.72}, "homo_lumo_gap_eV": {"r²SCAN+rVV10": 9.73, "HSE06-D3(BJ)": 10.74}}, {"state": "the second arriving gas", "is": "a molecule of NH₃", "lengths_Å": {"N99–H100": 1.01}, "stiff_vibrations_per_cm": [1670, 1671, 3475, 3592, 3594], "bonded_neighbours_Å": {"N99": "H102 1.01, H100 1.01, H101 1.01", "H100": "N99 1.01"}, "bader_charges_e": {"N99": -1.05, "H100": 0.35}, "homo_lumo_gap_eV": {"r²SCAN+rVV10": 6.23, "HSE06-D3(BJ)": 6.76}}, {"state": "the adsorbed complex", "is": "a minimum off the path, the lowest that was found with the gas whole, which may lie at another site", "energy_eV": -1.52, "lengths_Å": {"N99–H98": 5.66, "F97–H98": 1.0, "N99–H100": 1.01, "H98–O67": 1.42, "N99–H62": 1.79}, "bonded_neighbours_Å": {"H62": "O61 0.99", "O67": "H68 0.97, Ga52 1.85", "F97": "H98 1.00", "H98": "F97 1.00", "N99": "H101 1.01, H100 1.01, H102 1.02", "H100": "N99 1.01"}, "bader_charges_e": {"H62": 0.62, "O67": -1.26, "F97": -0.8, "H98": 0.73, "N99": -1.12, "H100": 0.37, "sum over the atoms from the gas": -0.02}, "gap_eV": {"r²SCAN+rVV10": 2.62, "HSE06-D3(BJ)": 3.1}, "dipole_e_Å": 0.01}, {"state": "the path's start", "is": "a minimum", "energy_eV": -1.39, "lengths_Å": {"Ga49–F97": 5.02, "N99–H98": 1.36, "O61–H100": 1.92, "F97–H98": 1.08, "N99–H100": 1.03, "O61–Ga49": 1.83}}, {"state": "the saddle", "is": "a saddle", "energy_eV": -1.22, "lengths_Å": {"Ga49–F97": 2.77, "N99–H98": 1.16, "O61–H100": 1.74, "F97–H98": 1.29, "N99–H100": 1.04, "O61–Ga49": 1.84}, "angles_deg": {"H98–F97–Ga49": 105, "O61–Ga49–F97": 71, "F97–H98–N99": 166, "H100–N99–H98": 96, "N99–H100–O61": 145, "Ga49–O61–H100": 135}, "imaginary_wavenumber_per_cm": 72, "bonded_neighbours_Å": {"Ga49": "O61 1.84, As59 2.48, As55 2.49, As43 2.49", "O61": "H62 0.97, Ga49 1.84", "F97": "none", "H98": "N99 1.16", "N99": "H101 1.01, H102 1.02, H100 1.04, H98 1.16", "H100": "N99 1.04"}, "bader_charges_e": {"Ga49": 1.21, "O61": -1.26, "F97": -0.8, "H98": 0.6, "N99": -1.16, "H100": 0.51}, "gap_eV": {"r²SCAN+rVV10": 2.56, "HSE06-D3(BJ)": 3.03}, "dipole_e_Å": 0.35}, {"state": "the path's end", "is": "a minimum", "energy_eV": -1.7, "lengths_Å": {"Ga49–F97": 1.87, "N99–H98": 1.01, "O61–H100": 1.02, "F97–H98": 2.43, "N99–H100": 1.65, "O61–Ga49": 1.98}, "bonded_neighbours_Å": {"Ga49": "F97 1.87, O61 1.98, As43 2.49, As59 2.53, As55 2.58", "O61": "H62 1.00, H100 1.02, Ga49 1.98", "F97": "Ga49 1.87", "H98": "N99 1.01", "N99": "H101 1.01, H98 1.01, H102 1.02", "H100": "O61 1.02"}, "bader_charges_e": {"Ga49": 1.37, "O61": -1.3, "F97": -0.8, "H98": 0.39, "N99": -1.1, "H100": 0.64}, "gap_eV": {"r²SCAN+rVV10": 2.56, "HSE06-D3(BJ)": 3.03}, "dipole_e_Å": 0.33}, {"state": "the surface after the step", "is": "a minimum", "lengths_Å": {"Ga49–F97": 1.79}, "stiff_vibrations_per_cm": [2226, 2230], "bonded_neighbours_Å": {"Ga49": "F97 1.79, As59 2.43, As43 2.44, As55 2.44", "F97": "Ga49 1.79"}, "bader_charges_e": {"Ga49": 1.16, "F97": -0.76}, "gap_eV": {"r²SCAN+rVV10": 2.64, "HSE06-D3(BJ)": 3.12}, "band_edges_from_the_vacuum_eV": {"r²SCAN+rVV10": {"highest_filled": -5.62, "lowest_empty": -2.98}, "HSE06-D3(BJ)": {"highest_filled": -5.89, "lowest_empty": -2.77}}, "dipole_e_Å": -0.05}, {"state": "the first leaving gas", "is": "a molecule of H₂O", "lengths_Å": {"O61–H100": 0.96}, "stiff_vibrations_per_cm": [1642, 3810, 3913], "bonded_neighbours_Å": {"O61": "H100 0.96, H62 0.96", "H100": "O61 0.96"}, "bader_charges_e": {"O61": -1.14, "H100": 0.57}, "homo_lumo_gap_eV": {"r²SCAN+rVV10": 7.22, "HSE06-D3(BJ)": 7.97}}, {"state": "the second leaving gas", "is": "a molecule of NH₃", "lengths_Å": {"N99–H98": 1.01}, "stiff_vibrations_per_cm": [1670, 1671, 3473, 3594, 3594], "bonded_neighbours_Å": {"H98": "N99 1.01", "N99": "H101 1.01, H102 1.01, H98 1.01"}, "bader_charges_e": {"H98": 0.35, "N99": -1.05}, "homo_lumo_gap_eV": {"r²SCAN+rVV10": 6.24, "HSE06-D3(BJ)": 6.76}}]}, "structures": {"about": "Positions in Å of the reacting groups and the atoms that hold them, with the vacuum along +z. The minima and saddles are r²SCAN+rVV10's. The slab is periodic in its plane, so two bonded atoms may be printed a cell apart.", "the path's start": "As43 3.99 9.90 13.99; Ga49 4.08 11.23 16.06; As55 6.00 12.72 15.86; As59 2.00 12.54 16.02; O61 4.44 10.14 17.48; H62 5.38 10.20 17.69; F97 1.07 8.43 18.93; H98 2.11 8.20 19.08; N99 3.44 7.93 19.15; H100 3.89 8.63 18.54; H101 3.82 8.05 20.09; H102 3.68 6.99 18.83", "the saddle": "As43 3.98 9.90 14.06; Ga49 4.08 11.15 16.21; As55 5.97 12.72 15.85; As59 2.03 12.53 16.03; O61 4.87 10.20 17.56; H62 5.84 10.34 17.60; F97 2.13 9.81 17.65; H98 2.77 8.99 18.41; N99 3.57 8.35 18.95; H100 4.39 8.87 18.57; H101 3.53 8.43 19.96; H102 3.59 7.37 18.68", "the path's end": "As43 4.00 9.89 14.06; Ga49 3.93 11.02 16.27; As55 5.88 12.66 15.89; As59 2.04 12.67 15.96; O61 5.08 10.24 17.68; H62 6.08 10.23 17.67; F97 2.64 9.97 17.13; H98 3.10 8.48 18.99; N99 4.07 8.17 19.03; H100 4.73 9.41 18.17; H101 4.34 8.13 20.01; H102 4.09 7.21 18.68"}, "notes_on_the_results": {"doubts": ["Another proposed path, which might be lower, came to nothing in DFT. The path has a hump, at which no saddle was found."]}, "run_times": ["search for the step's paths with the learned potential PET-MAD and D3(BJ) (102 atoms): 4,059 s on 16 vCPUs (AMD EPYC).", "starts for a second search with the learned potential PET-MAD and D3(BJ) (102 atoms): 203 s on 8 vCPUs (Intel Xeon).", "searches for saddles and their ends with a learned potential, and not DFT (102 atoms): 88 s on one shared H100.", "single points on a second search's paths with the learned potential PET-MAD and D3(BJ) (102 atoms): 233 s on 4 vCPUs (AMD EPYC).", "r²SCAN+rVV10 relaxation, with the learned potential PET-MAD choosing the steps, 11 runs (95 to 102 atoms): 65 to 345 s each on 16 vCPUs (AMD EPYC, AMD EPYC 9755, Intel Xeon, Intel Xeon Platinum 8488C).", "r²SCAN+rVV10 single point, with a search for lower electronic states, 14 runs (95 to 102 atoms): 142 to 572 s each on 16 vCPUs (AMD EPYC, AMD EPYC 9755, Intel Xeon).", "r²SCAN+rVV10 relaxation of a molecule in the DFT code, with the learned potential PET-MAD choosing the steps, 5 runs (2 to 4 atoms): 11 to 21 s each on 8 vCPUs (AMD EPYC).", "r²SCAN+rVV10 single point of a molecule in the DFT code, with a search for lower electronic states, 5 runs (2 to 4 atoms): 17 to 22 s each on 8 vCPUs (AMD EPYC).", "r²SCAN+rVV10 search for saddles and their ends in the DFT code, with the learned potential PET-MAD choosing the steps (102 atoms): 17,419 s on 16 vCPUs (Intel Xeon).", "search for the lowest product with the learned potential PET-MAD and D3(BJ), 2 runs (98 to 102 atoms): 184 to 212 s each on 16 vCPUs (AMD EPYC).", "first guesses at the step's saddles with the learned potential PET-MAD and D3(BJ) (98 atoms): 439 s on 16 vCPUs (AMD EPYC).", "relaxations with a learned potential, and not DFT (95 atoms): 15 s on one shared H100.", "checks of the proposed structures with the learned potential PET-MAD and D3(BJ) (98 atoms): 22 s on 8 vCPUs (Intel Xeon).", "relaxations with the learned potential PET-MAD and D3(BJ) (95 atoms): 32 s on 8 vCPUs (Intel Xeon).", "rev-vdW-DF2 single point of a molecule in the DFT code, with a search for lower electronic states, 4 runs (2 to 4 atoms): 9 to 30 s each on 8 vCPUs (AMD EPYC, Intel Xeon).", "RPBE single point of a molecule in the DFT code, with a search for lower electronic states, 4 runs (2 to 4 atoms): 6 to 15 s each on 8 vCPUs (AMD EPYC, Intel Xeon).", "HSE06-D3(BJ) single point of a molecule in the DFT code, with a search for lower electronic states, 4 runs (2 to 4 atoms): 12 to 28 s each on 8 vCPUs (AMD EPYC, Intel Xeon).", "ωB97M-V single point of a molecule in the DFT code, with a search for lower electronic states, 4 runs (2 to 4 atoms): 30 to 91 s each on 8 vCPUs (AMD EPYC, Intel Xeon).", "rev-vdW-DF2 single point, with a search for lower electronic states (96 atoms): 161 s on 16 vCPUs (Intel Xeon).", "RPBE single point, with a search for lower electronic states (96 atoms): 121 s on 16 vCPUs (AMD EPYC).", "HSE06-D3(BJ) single point, with a search for lower electronic states (96 atoms): 2,691 s on 16 vCPUs (Intel Xeon).", "a run of the DFT code that needed more memory (96 atoms): 2,822 s on 16 vCPUs (Intel Xeon).", "ωB97M-V single point, with a search for lower electronic states (96 atoms): 85 s on one H100.", "rev-vdW-DF2 single points on 4 structures in the DFT code, with a search for lower electronic states (102 atoms): 856 s on 16 vCPUs (Intel Xeon 6975P-C).", "RPBE single points on 4 structures in the DFT code, with a search for lower electronic states (102 atoms): 806 s on 16 vCPUs (AMD EPYC 9755).", "HSE06-D3(BJ) single points on 4 structures in the DFT code, with a search for lower electronic states (102 atoms): 118 s on one H100.", "ωB97M-V single points on 4 structures in the DFT code, with a search for lower electronic states (102 atoms): 354 s on one H100.", "r²SCAN+rVV10 force constants by finite differences in the DFT code, 5 runs (95 to 102 atoms): 1,237 to 2,936 s each on 16 vCPUs (AMD EPYC, Intel Xeon, Intel Xeon 6975P-C).", "r²SCAN+rVV10 force constants by finite differences in the DFT code, 4 runs (2 to 4 atoms): 25 to 128 s each on 8 vCPUs (AMD EPYC, Intel Xeon)."]}